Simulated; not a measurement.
{"formula": "TlZnI3", "space_group": "P1", "property": "relaxed structure and formation energy", "method": {"name": "r²SCAN+rVV10", "program": "our DFT code"}, "notes": ["The values with spin–orbit coupling rest on a further run, with no atom moved. All the others leave it out. In our tests on six compounds, our DFT code and VASP differed by 0.01 eV per atom on average in the coupling's effect on the formation energy.", "The hull is built from a list of measured and predicted phases of these elements, in the same method. Most of those were relaxed by a learned potential and then loosely by DFT, which in a few left the potential's cell as it was.", "Without spin–orbit coupling, which lowers free atoms of Tl, Pb, Bi and Po, the cohesive energy is too high.", "A label such as Tl1 counts that element's sites, in the structure's order.", "The formation energy is relative to hcp Tl, hcp Zn and solid I₂.", "Without spin–orbit coupling, the gap in r²SCAN+rVV10 of a halide of Tl or Pb is typically about 10% too narrow.", "With spin–orbit coupling a gap in r²SCAN+rVV10 is usually too narrow, so it needn't be nearer the real one than the gap without."], "caution": "Some of these results are doubtful; see the notes after them.", "values": {"formation_energy_eV_per_atom": -0.673, "energy_above_hull_meV_per_atom": 27, "cohesive_energy_eV_per_atom": 2.35, "band_gap_eV": 3.41, "gap_is_direct": false, "least_direct_gap_eV": 3.47, "density_g_per_cm3": 5.49, "volume_Å3_per_atom": 39.38, "magnetic_order": "none", "formation_energy_with_spin_orbit_eV_per_atom": -0.627, "band_gap_with_spin_orbit_eV": 2.84, "least_direct_gap_with_spin_orbit_eV": 2.93, "dimensions_of_bonding": 3, "is_polar": true, "nearest_neighbours_Å": {"Zn–I": 2.55, "Tl–I": 3.47}, "neighbours": {"Tl1 and Tl2": "7 I at 3.47 to 3.88 Å", "Zn1 and Zn2": "4 I at 2.55 to 2.67 Å [ZnI₄ tetrahedron, angles 103 to 116°]", "I1 and I4": "1 Zn at 2.55 to 2.56 Å and 2 Tl at 3.47 to 3.52 Å", "I2 and I5": "2 Zn at 2.64 to 2.67 Å (107 to 108° apart) and 2 Tl at 3.72 to 3.88 Å", "I3 and I6": "1 Zn at 2.58 Å and 3 Tl at 3.48 to 3.64 Å"}, "lowest_mixture_of_other_formulas": [{"formula": "Tl4ZnI6", "space_group": "Ama2", "share_of_atoms": 0.55, "formation_energy_eV_per_atom": -0.722, "structure_is_by_analogy": true}, {"formula": "ZnI2", "space_group": "I4_1/acd", "share_of_atoms": 0.45, "formation_energy_eV_per_atom": -0.673, "structure_is_from": "the Materials Project"}], "energy_above_that_mixture_meV_per_atom": 27}, "structure": {"cell": {"a": 7.046, "b": 6.985, "c": 8.304, "alpha": 76.19, "beta": 89.24, "gamma": 82.96}, "sites": [["Tl", "1a", 0, 0, 0], ["Tl", "1a", 0.4884, 0.1772, 0.4944], ["Zn", "1a", 0.459, 0.4642, 0.909], ["Zn", "1a", 0.9531, 0.5573, 0.6068], ["I", "1a", 0.2942, 0.5527, 0.1619], ["I", "1a", 0.302, 0.6643, 0.622], ["I", "1a", 0.4854, 0.0881, 0.9247], ["I", "1a", 0.7681, 0.794, 0.3597], ["I", "1a", 0.8141, 0.5625, 0.9044], ["I", "1a", 0.9774, 0.1989, 0.5687]], "relaxed_in": "r²SCAN+rVV10", "before_relaxation": {"source": "a calculated one from the Open Quantum Materials Database", "space_group": "P1", "cell": {"a": 7.122, "b": 7.328, "c": 9.104, "alpha": 67.91, "beta": 87.33, "gamma": 81.88}, "sites": [["Tl", "1a", 0, 0, 0], ["Tl", "1a", 0.4965, 0.2263, 0.5268], ["Zn", "1a", 0.4623, 0.4806, 0.9148], ["Zn", "1a", 0.9595, 0.6215, 0.615], ["I", "1a", 0.2987, 0.5417, 0.1561], ["I", "1a", 0.3128, 0.7121, 0.6289], ["I", "1a", 0.4813, 0.1103, 0.9426], ["I", "1a", 0.7897, 0.9083, 0.3745], ["I", "1a", 0.8164, 0.5811, 0.9021], ["I", "1a", 0.9786, 0.2791, 0.5836]]}}, "notes_on_the_results": {"notes": ["DFT reaches this structure both by itself and after a learned potential has taken the relaxation's first steps. No distortion of lower symmetry was looked for, except any that an order of spins or orbitals brings, so the crystal may be unstable against one.", "The crystal's relaxation moved far from the starting structure.", "Through its 7 I, each Tl shares edges with 2 Tl and 2 Zn, and corners with 6 Tl and 5 Zn. Through its 4 I, each Zn shares edges with 2 Tl, and corners with 5 Tl and 2 Zn (Zn–I–Zn 107 to 108°).", "Another structure of this formula, one built by analogy in space group Pnma, lies 37 meV per atom above the crystal.", "No moments survive from a start with parallel spins.", "The band gap is indirect, from the zone-boundary point k = (0, 0.5, 0) to a point near k = (0.22, −0.28, 0.31). The least direct gap lies at a point near k = (0.52, 0.43, 0.01). Here k is in the reciprocal axes of the conventional cell."], "on_the_method": {"known_error": "On compounds with a large volume per atom in our tests, it missed measured formation enthalpies by 0.06 eV per atom and volumes by 1.7% on average. Its competing phases and elements may have used any of our builds. Put on one zero, their energies agreed within 0.13 meV per atom in nine of ten, but about one magnetic run in fifty ended in another state."}}, "run_times": {"relaxation_and_ground_state": ["The learned potential PET-MAD, first guess at the structure, which DFT may not use (10 atoms): 8 s on 4 vCPUs (AMD EPYC).", "Our DFT code, r²SCAN+rVV10 single point, 2 runs (10 atoms, 24 k-points, spin-polarised): 13 to 16 s each on 16 vCPUs (Intel Xeon).", "Our DFT code, r²SCAN+rVV10 single point (10 atoms, 18 k-points): 14 s on 4 vCPUs (Intel Xeon).", "Our DFT code, r²SCAN+rVV10 relaxation, 5 runs (10 atoms): from 12 s (32 k-points, 2 steps) to 24 s (24 k-points, 9 steps) on 16 vCPUs, summing to 84 s.", "Our DFT code, r²SCAN+rVV10 single point with band energies, 3 runs (10 atoms, 32 k-points): from 23 s (bands at 45 k-points) to 28 s (bands at 106 k-points) on 16 vCPUs (Intel Xeon), summing to 78 s.", "Our DFT code, r²SCAN+rVV10+SOC single point with band energies, 2 runs (10 atoms, 18 k-points): 36 s (bands at 14 k-points) and 90 s (with a search for the band edges over many further k-points) on 16 vCPUs (Intel Xeon).", "Together these used 86 vCPU-minutes."]}}